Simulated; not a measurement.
{"formula": "SrLa2YSe4", "space_group": "P2/m", "property": "optical response and colour of a metal", "method": {"name": "r²SCAN+rVV10", "program": "dft", "known_error": "In our tests on 21 metals, its reflectance near 633 nm missed the measured one by 4 percentage points in the median, but by 19 to 28 in copper, TiN and AuAl₂, and in an earlier test by 38 in VN."}, "notes": ["The spectrum is that of independent particles, without local fields or spin–orbit coupling. The free electrons' damping isn't calculated, but taken as 0.1 eV. The transitions between bands are smeared by 0.1 eV, and their lifetimes, which would smooth peaks and dips, are left out.", "A reflectance is a flat surface's at normal incidence, and the colour is that of its mirror reflection in daylight. They and ε are means over polarisations. The film is free-standing and has that mean ε, and the sunlight is AM1.5G. The sphere is far smaller than the wavelength, and a value for a range is a mean over photon energy. The dip is the lowest clear local minimum from 390 to 750 nm, and its place is only rough.", "r²SCAN+rVV10 misplaces the f levels of La, so the transitions from or to them are unreliable.", "The lowest plasmon is taken as the first energy at which ε₁ rises through zero with an ε₂ under 2, or under 5 if that zero is sharp. The strongest peak of energy loss can lie far higher. Over 8 eV ε₁ often grazes zero, so the plasmon can be many eV wide, and another zero could have counted. Its energy hasn't been tested against measurement."], "structure": {"cell": {"a": 7.362, "b": 4.235, "c": 7.407, "beta": 109.2}, "sites": [["Sr", "1a", 0, 0, 0], ["La", "1f", 0, 0.5, 0.5], ["La", "1g", 0.5, 0, 0.5], ["Y", "1e", 0.5, 0.5, 0], ["Se", "2m", 0.2629, 0, 0.7639], ["Se", "2n", 0.2569, 0.5, 0.2429]], "relaxed_in": "r²SCAN+rVV10", "starting_structure": "a calculated one from the Alexandria database"}, "values": {"unscreened_plasma_energy_of_free_electrons_eV": 4.2, "least_unscreened_plasma_energy_over_polarisations_eV": 4.04, "polarisation_of_plasmon_and_onset": "none, as they are those of the mean ε", "lowest_plasmon_eV": 11.43, "interband_onset_eV": null, "reflectance_percent": {"450 nm": 6, "550 nm": 23, "633 nm": 29, "650 nm": 31}, "permittivity_at_633_nm": {"ε1": -0.57, "ε2": 3.0}, "dip_in_reflectance": {"wavelength_nm": 450, "reflectance_percent": 6}, "interband_ε2": {"0.5 eV": 26, "0.75 eV": 5.9, "1 eV": 2.3, "1.25 eV": 1.7, "1.5 eV": 1.8, "2 eV": 2.8, "3 eV": 0.83, "5 eV": 6.9}, "plasmonic_quality_−ε1/ε2_at_633_nm": 0.19, "colour_CIELAB": {"L*": 54, "a*": 2, "b*": 36, "C*": 36}, "sunlight_absorbed_by_an_opaque_piece_percent": 48, "daylight_through_a_10_nm_film_percent": 76, "width_of_hyperbolic_range_eV": 0.0, "absorption_of_a_small_sphere_in_water_um2_per_um3": {"400 to 700 nm": 23, "700 to 1350 nm": 28}, "mean_interband_ε2_from_800_to_2500_nm": 5.1}, "ground_state": {"method": "r²SCAN+rVV10", "program": "dft", "energy_above_hull_meV_per_atom": 44, "magnetic_order": "none"}, "notes_on_the_results": {"notes": ["The free electrons' plasma energy is 4.20 eV (4.4 along b, 4.1 at 36° from a and 4.0 at 17° from c). The mean ε₁ first rises through zero at 2.25 eV, but with an ε₂ of 2.7 that is too damped to count as a plasmon. With such a loss a zero counts only if its width is under a fifth of its energy, and this one's width is more than that energy. The lowest zero that is sharp, or has little loss, is the plasmon at 11.43 eV.", "Up to 8 eV, the mean ε₂ of the transitions between bands has local peaks of 2.8 at 2.0 eV and 7.7 at 5.4 eV. It is already over 1 at 0.3 eV, the lowest energy that is looked at, so no onset is given. But it falls under 1 higher up. Counting only energies below 5 eV, it stays there longest from 2.84 eV, and that stretch ends at 3.39 eV. A clear window, in which it stays under 1 just above the plasmon, is looked for only where the plasmon lies under 5 eV.", "At 633 nm, depending on the polarisation, the reflectance runs from 25 to 32%, a contrast of 7 points.", "Between 0.5 and 5 eV, a small sphere of it in water absorbs with its most prominent peak at 1.61 eV, where its cross-section for each volume is 76 μm² per μm³ and ε is −3.8 + 1.7i for the polarisation that absorbs most. The sphere's plasmon needs ε₁ near −3.5 and a small ε₂.", "From 2.02 eV to 2.38 eV, ε₁ is negative for one polarisation and positive for another, and that is the widest of several such stretches. But to count as hyperbolic it has to be larger in size than ε₂ in both, and no such range is 0.05 eV wide. Within that stretch it comes nearest at 2.08 eV, where ε is −0.58 + 3.3i along b and 0.41 + 2.1i nearly perpendicular to the ab plane."]}, "run_times": {"this_property": ["r²SCAN+rVV10 single point with independent-particle optics (8 atoms, 250 k-points, 149 bands, k·p interpolation between the k-points): 50 s on 16 vCPUs (AMD EPYC)."]}}